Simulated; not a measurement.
{"formula": "Zr4Ni3Pd", "space_group": "Pmm2", "property": "plasma frequency and Fermi velocity", "method": {"name": "r²SCAN", "program": "The DFT code and BoltzTraP2 26.3.1", "known_error": "In our tests on 28 metals, its plasma frequencies missed the measured ones by 13% in the median and were mostly too high, most of all in the magnets Fe and FeSn, at 1.7 and 2.6 times the measured."}, "notes": ["BoltzTraP2 interpolated the bands from 660 irreducible k-points. The sums over the Fermi surface are at 300 K, without spin–orbit coupling. The plasma frequency is Drude's, unscreened. All electrons are taken to have one mean free path λ, which isn't calculated. Correlations that make electrons heavier are left out."], "structure": {"cell": {"a": 3.298, "b": 4.128, "c": 10.112}, "sites": [["Zr", "1a", 0, 0, 0], ["Zr", "1b", 0, 0.5, 0.2909], ["Zr", "1c", 0.5, 0, 0.5057], ["Zr", "1d", 0.5, 0.5, 0.7736], ["Ni", "1a", 0, 0, 0.725], ["Ni", "1b", 0, 0.5, 0.561], ["Ni", "1c", 0.5, 0, 0.2353], ["Pd", "1d", 0.5, 0.5, 0.0604]], "relaxed_in": "r²SCAN", "starting_structure": "a calculated one from the Alexandria database"}, "values": {"plasma_frequency_eV": 3.39, "rms_fermi_velocity_1e5_m_per_s": 3.89, "resistivity_times_mean_free_path_1e-16_ohm_m2": 17.5, "lowest_plasma_frequency_eV": 3.04, "highest_plasma_frequency_eV": 3.89, "resistivity_times_mean_free_path_along_best_axis_1e-16_ohm_m2": 13.2, "resistivity_times_mean_free_path_along_worst_axis_1e-16_ohm_m2": 21.5}, "ground_state": {"method": "r²SCAN", "program": "dft", "energy_above_hull_meV_per_atom": 17, "magnetic_order": "none"}, "notes_on_the_results": {"notes": ["The plasma frequency is 3.89 eV along a, 3.16 along c and 3.04 along b, with a root mean square of 3.39. On their own k-mesh, these sums have 0.50 states per eV and atom at the Fermi level.", "The resistivity times λ is 13.2 × 10⁻¹⁶ Ω m² along a, 20.2 along c and 21.5 along b, with a harmonic mean of 17.5."]}, "run_times": {"this_property": ["r²SCAN single point with band energies (8 atoms, 324 k-points, bands at 112 k-points): 45 s on 4 vCPUs (Intel Xeon).", "r²SCAN single point with band energies, 4 runs (8 atoms, 324 k-points): from 17 s (bands at 264 k-points) to 25 s (bands at 320 k-points) on 16 vCPUs (AMD EPYC), summing to 88 s.", "BoltzTraP2, band interpolation and Boltzmann transport, 3 runs (8 atoms, 8 bands): from 4 s (112 irreducible k-points) to 7 s (660 irreducible k-points) on 4 vCPUs (AMD EPYC), summing to 15 s.", "Together these used 27 vCPU-minutes."]}}